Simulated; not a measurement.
{"formula": "Zn4Te3Se", "space_group": "P-43m", "property": "a calculation that gave no result", "of": {"calculation": "a search for hops in a learned potential", "settings": {"ion": "Se", "by": "interstitial"}}, "method": {"name": "a search for hops in a learned potential, for the crystal as relaxed in r²SCAN+rVV10", "program": "UPET 0.3.1, and the DFT code"}, "notes": ["The remaining notes are on the crystal's structure and ground state.", "The gap in r²SCAN+rVV10 is typically 20 to 30% too narrow, by our tests.", "With spin–orbit coupling a gap in r²SCAN+rVV10 is usually too narrow, so it needn't be nearer the real one than the gap without."], "structure": {"cell": {"a": 5.974}, "sites": [["Zn", "4e", 0.2406, 0.2406, 0.2406], ["Te", "3c", 0, 0.5, 0.5], ["Se", "1a", 0, 0, 0]], "relaxed_in": "r²SCAN+rVV10", "starting_structure": "an ordered model of a disordered alloy, made by putting other elements into a structure from the Materials Project or the Crystallography Open Database and relaxing it with the learned potential PET-OMat"}, "ground_state": {"method": "r²SCAN+rVV10", "program": "dft", "energy_above_hull_meV_per_atom": 18, "magnetic_order": "none"}, "notes_on_the_results": {"notes": ["No barrier is given for interstitial Se, since the learned potential PET-MAD lets the extra Se bond to another, as a neutral atom would and an ion wouldn't, so it may have missed the ion's own hops. So DFT had no sound path to calculate. The search ran in the learned potential PET-MAD, in a supercell of 64 atoms that repeats every 11.9 Å, with the crystal's lattice held. The interstitial and its saddles were then relaxed again in a cell of 256 atoms (20.7 Å), whose energies are given. The potential has no notion of charge. The interstitial can rest in several forms. Form A is a pair of Se atoms 2.34 Å apart that share one Se site. Form B, which is 0.19 eV higher, is at (0.11, 0.29, 0.57), with 2 Zn at 2.37 to 2.48 Å and 1 Te at 2.53 Å (1 atom of Te has moved 1.2 Å). Energies are counted from the interstitial's lowest form. The interstitial's lowest hops are one from form A to form A, of 1.21 Å along ⟨110⟩, with its saddle at 0.08 eV; one from form A to form A, in which the interstitial only turns in place, 2 atoms moving by 0.84 and 0.83 Å, at 0.11 eV; one from form B to form B, of 1.52 Å, at 0.39 eV; one from form B to form B, of 1.50 Å along ⟨110⟩, at 0.44 eV; one from form B to form B, of 1.25 Å along ⟨110⟩, at 0.51 eV. Of 7 candidate hops, 6 were followed to a saddle, and 1 of those proved to be several hops in a row. As the potential relaxes them, without DFT, the hops that it followed to a saddle cross the crystal in all three directions at 0.51 eV. That figure doesn't count as a value. Every barrier, place, length and energy here, but the perfect crystal's, comes from structures that the learned potential relaxed and DFT didn't. In the supercell the potential has 0.48 eV for the saddle that limits its own easiest path, and on the same structures, with no atom moved, a second potential, PET-OMat, has 0.50 eV."]}, "run_times": {"this_calculation": ["The learned potential PET-MAD, relaxations and nudged elastic bands for an interstitial's hops (65 atoms, at least 6 paths, minima and saddles relaxed again with 257 atoms): 3.3 min on 16 vCPUs (Intel Xeon)."]}}